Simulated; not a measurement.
{"formula": "TlPbYCl6", "space_group": "P-31c", "property": "band gap", "method": {"name": "HSE06, without phonons or spin–orbit coupling, but for the values that name the coupling", "program": "dft", "known_error": "In our tests on ten halides of Tl or Pb, HSE06 without spin–orbit coupling missed the measured gap by 0.3 eV on average, either way."}, "notes": ["The change that spin–orbit coupling makes to the gap is from HSE06 made self-consistent with it.", "In our tests on five halides of Tl or Pb, HSE06's gap with the coupling was 0.4 to 1.0 eV narrower than the measured one."], "values": {"band_gap_eV": 4.98, "gap_type": "direct", "valence_top_at": "Γ", "conduction_bottom_at": "Γ", "least_direct_gap_eV": 4.98, "band_gap_with_spin_orbit_eV": 4.22, "gap_type_with_spin_orbit": "indirect, but nearly direct", "least_direct_gap_with_spin_orbit_eV": 4.24}, "structure": {"cell": {"a": 7.288, "c": 12.674}, "sites": [["Tl", "2b", 0, 0, 0], ["Pb", "2c", "1/3", "2/3", 0.25], ["Y", "2d", "2/3", "1/3", 0.25], ["Cl", "12i", 0.0252, 0.3822, 0.6303]], "relaxed_in": "r²SCAN+rVV10", "starting_structure": "a calculated one from the Alexandria database"}, "ground_state": {"method": "r²SCAN+rVV10", "program": "dft", "energy_above_hull_meV_per_atom": 56, "band_gap_eV": 4.42, "band_gap_with_spin_orbit_eV": 3.66, "magnetic_order": "none"}, "run_times": {"this_property": ["HSE06 single point with band energies, 2 runs (18 atoms, 12 k-points): 16 s (bands at 3 k-points) and 19 s (bands at 1 k-point) on 16 vCPUs.", "HSE06+SOC single point with band energies (18 atoms, 12 k-points, bands at 1 k-point): 2.6 min on 32 vCPUs (Intel Xeon).", "Together these used 94 vCPU-minutes."]}}